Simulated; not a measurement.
{"material": "amorphous Al₂Hf₂O₇ on InAs", "family": "amorphous insulators on silicon, germanium and other cubic channels", "design": {"channel": "InAs", "host": "Al", "guest": "Hf", "share": 0.5, "nitrogen": 0}, "what": "one periodic stack of amorphous Al₂Hf₂O₇ and InAs(001), with two interfaces", "formula": "Al30Hf30In48As40O117", "method": "A stack is periodic, with two abrupt interfaces on InAs(001), and has no native oxide, interlayer, hydrogen or fixed charge. Both of the channel's faces end in In. The insulator has just enough extra anions to take the electrons of the faces' cut bonds. The insulator was melted and quenched between the faces by the learned potential PET-MAD, with every mass set to 25 u, under restraints that keep the channel whole, its back bonds free of anions, the anions apart and the film unpolarised. Then r²SCAN relaxed it for up to about eight steps at one k-point, with the channel's inner planes held, and lined up the two sides by the potentials at their atoms. The insulator's edges are medians over 6 cells of the glass alone, which PET-MAD quenched and r²SCAN relaxed. They are from PBE0 with 1/ε∞ of exact exchange, in one snapshot of PET-MAD's zero-point and 300 K vibrations. The channel's edges are HSE06's at r²SCAN's lattice, with the valence edge raised as spin–orbit coupling raises r²SCAN's. The code is our DFT code, but for the channel's lattice and spin–orbit shift and the glass's ε∞, which are VASP's.", "check_against_measurements": {"summary": "This method failed its check, against internal photoemission from one group on 12 channels and photoemission from seven groups on silicon. Between channels, a change in the insulator's conduction edge over the channel's valence edge was 0.68 eV off (root mean square), where 0.5 was allowed and predicting no change gives 0.70. A change of insulator was 0.69 eV off for electrons, against 0.64, and 0.87 for holes, against 0.92. Without silica, both were about twice as far off as predicting no change. Against internal photoemission, the conduction edges of insulators other than silica lay 0.5 eV too low on silicon, on average, and 0.5 eV too high on germanium. Barriers for holes were 0.7 eV too high on average, and Al₂O₃'s and HfO₂'s on silicon 0.9 to 2.3 eV too high. Nine of the alloy channels weren't compared, SiGe among them. The channel's gap, which the barrier for electrons subtracts, is unchecked, as are the density, the permittivity and the bonds.", "properties": {}}, "caveats": ["The potential feels no long-range field, and it sets where the ions near the interface end up, and so the interface's dipole. Melting eight pairs again in r²SCAN moved their mean barriers by up to 0.7 eV, and the standard errors leave that out.", "A stack has a gap if r²SCAN gives it over 0.3 eV at its one k-point. The others are averaged in, and the mean is unsound if they are the majority.", "By our own rule, a cell is partly crystallised if its cations' strongest Bragg peak is over half a perfect crystal's. Glassy ones have 0.15 to 0.4 of it, and some lie between.", "The hybrid's gaps of these glasses can miss those of real films by about 2 eV either way. Silica's is 9.9 eV against a measured 8.9 (Afanas'ev and Stesmans, 2000)."], "against_photoemission": "This very pair wasn't compared. In the check's Al₂O₃ on InAs, the insulator's conduction edge over the channel's valence edge is 0.26 eV above one group's measured value, and the barrier for holes is 0.80 eV above what follows from that group's gap of the insulator. This design may miss by another amount.", "this_stack": {"electron_barrier_ev": 3.956, "hole_barrier_ev": 2.451, "r2scan_gap_at_one_k_point_ev": 1.06}, "mean_of_all_stacks": {"electron_barrier_ev": 3.629, "hole_barrier_ev": 2.777, "percent_with_a_gap": 100.0}, "partly_crystallised": false, "strongest_bragg_peak_of_the_cations": 0.167, "mean_atom_of_the_channel_faces": {"bonds_to_insulator_anions": 2.188, "bonds_to_insulator_cations": 0.312, "bonds_along_the_face": 0.0, "share_with_under_four_bonds": 0.062}, "largest_force_left_ev_angstrom": 0.897, "quench_ps": 13.8, "structure_from_learned_potential": {"lattice_angstrom": [[12.219, 0.0, 0.0], [0.0, 12.219, 0.0], [0.0, 0.0, 32.74]], "sites_fractional": [["In", 0.0007, 0.998, 0.4593], ["In", 0.2592, 0.2709, 0.459], ["In", 0.972, 0.4873, 0.4556], ["In", 0.2452, 0.7815, 0.4672], ["In", 0.4173, 0.9403, 0.471], ["In", 0.7535, 0.2697, 0.4812], ["In", 0.4884, 0.4947, 0.4517], ["In", 0.764, 0.7806, 0.4856], ["As", 0.1215, 0.3827, 0.4141], ["As", 0.3755, 0.1186, 0.4227], ["As", 0.1212, 0.8773, 0.4122], ["As", 0.3632, 0.6404, 0.4199], ["As", 0.6364, 0.3702, 0.4183], ["As", 0.8694, 0.1413, 0.4241], ["As", 0.6162, 0.8757, 0.4317], ["As", 0.8584, 0.6447, 0.4207], ["In", 0.9966, 0.2478, 0.3727], ["In", 0.2536, 0.0054, 0.3718], ["In", 0.9927, 0.7437, 0.3721], ["In", 0.2515, 0.5059, 0.3717], ["In", 0.5026, 0.2475, 0.3748], ["In", 0.7454, 0.0004, 0.3794], ["In", 0.5082, 0.7574, 0.3759], ["In", 0.7531, 0.5056, 0.3736], ["As", 0.125, 0.125, 0.3266], ["As", 0.375, 0.375, 0.3266], ["As", 0.125, 0.625, 0.3266], ["As", 0.375, 0.875, 0.3266], ["As", 0.625, 0.125, 0.3266], ["As", 0.875, 0.375, 0.3266], ["As", 0.625, 0.625, 0.3266], ["As", 0.875, 0.875, 0.3266], ["In", 0.0, 0.0, 0.2799], ["In", 0.25, 0.25, 0.2799], ["In", 0.0, 0.5, 0.2799], ["In", 0.25, 0.75, 0.2799], ["In", 0.5, 0.0, 0.2799], ["In", 0.75, 0.25, 0.2799], ["In", 0.5, 0.5, 0.2799], ["In", 0.75, 0.75, 0.2799], ["As", 0.125, 0.375, 0.2333], ["As", 0.375, 0.125, 0.2333], ["As", 0.125, 0.875, 0.2333], ["As", 0.375, 0.625, 0.2333], ["As", 0.625, 0.375, 0.2333], ["As", 0.875, 0.125, 0.2333], ["As", 0.625, 0.875, 0.2333], ["As", 0.875, 0.625, 0.2333], ["In", 0.0, 0.25, 0.1866], ["In", 0.25, 0.0, 0.1866], ["In", 0.0, 0.75, 0.1866], ["In", 0.25, 0.5, 0.1866], ["In", 0.5, 0.25, 0.1866], ["In", 0.75, 0.0, 0.1866], ["In", 0.5, 0.75, 0.1866], ["In", 0.75, 0.5, 0.1866], ["As", 0.125, 0.125, 0.14], ["As", 0.375, 0.375, 0.14], ["As", 0.125, 0.625, 0.14], ["As", 0.375, 0.875, 0.14], ["As", 0.625, 0.125, 0.14], ["As", 0.875, 0.375, 0.14], ["As", 0.625, 0.625, 0.14], ["As", 0.875, 0.875, 0.14], ["In", 0.004, 0.9919, 0.0944], ["In", 0.2531, 0.2489, 0.0957], ["In", 0.0004, 0.4983, 0.0942], ["In", 0.2504, 0.7472, 0.0933], ["In", 0.5014, 0.0002, 0.0945], ["In", 0.7477, 0.2528, 0.095], ["In", 0.4954, 0.5061, 0.0902], ["In", 0.7474, 0.7531, 0.0922], ["As", 0.1394, 0.3815, 0.0498], ["As", 0.379, 0.1294, 0.0491], ["As", 0.119, 0.8565, 0.0449], ["As", 0.3683, 0.6353, 0.0386], ["As", 0.6242, 0.3752, 0.0451], ["As", 0.8994, 0.145, 0.0567], ["As", 0.6284, 0.8881, 0.0426], ["As", 0.8752, 0.6218, 0.0477], ["In", 0.0322, 0.2625, 0.999], ["In", 0.2341, 0.0105, 0.01], ["In", 0.0228, 0.6972, 0.9969], ["In", 0.2458, 0.4926, 0.9924], ["In", 0.5296, 0.2225, 0.0002], ["In", 0.7739, 0.0305, 0.0111], ["In", 0.4575, 0.8105, 0.0006], ["In", 0.7596, 0.4941, 0.0002], ["Al", 0.5994, 0.8394, 0.9148], ["O", 0.9987, 0.564, 0.5082], ["O", 0.6377, 0.0322, 0.6762], ["Hf", 0.1433, 0.8986, 0.6506], ["O", 0.9374, 0.7354, 0.8366], ["O", 0.2769, 0.1658, 0.9184], ["O", 0.2434, 0.9238, 0.7725], ["O", 0.3411, 0.3966, 0.6369], ["O", 0.6534, 0.3443, 0.9248], ["O", 0.5913, 0.7742, 0.6788], ["O", 0.9298, 0.6977, 0.7546], ["O", 0.771, 0.1453, 0.5288], ["Hf", 0.242, 0.9274, 0.8398], ["O", 0.2619, 0.1123, 0.5688], ["O", 0.0173, 0.0938, 0.9021], ["O", 0.7352, 0.4797, 0.5759], ["O", 0.1984, 0.0102, 0.6974], ["O", 0.466, 0.179, 0.9437], ["Hf", 0.0612, 0.7454, 0.7948], ["O", 0.5432, 0.8823, 0.6205], ["Al", 0.8927, 0.482, 0.6794], ["Al", 0.8016, 0.6465, 0.7722], ["O", 0.024, 0.0183, 0.6514], ["O", 0.9389, 0.6268, 0.5875], ["O", 0.3401, 0.8815, 0.8919], ["O", 0.0629, 0.854, 0.7207], ["Al", 0.2385, 0.5695, 0.74], ["O", 0.7821, 0.6623, 0.8776], ["O", 0.083, 0.5418, 0.9735], ["Hf", 0.7042, 0.8896, 0.6493], ["Al", 0.3024, 0.978, 0.5786], ["Hf", 0.1333, 0.4342, 0.8209], ["O", 0.7045, 0.8899, 0.534], ["O", 0.9379, 0.6199, 0.6726], ["Al", 0.0219, 0.5823, 0.6281], ["Al", 0.9939, 0.1781, 0.784], ["O", 0.9654, 0.0978, 0.5687], ["O", 0.5471, 0.7343, 0.5503], ["Hf", 0.4774, 0.5638, 0.8358], ["Al", 0.7169, 0.5571, 0.9068], ["O", 0.0084, 0.7995, 0.6403], ["Al", 0.046, 0.3842, 0.7405], ["Hf", 0.8291, 0.9937, 0.5462], ["O", 0.5972, 0.862, 0.752], ["Hf", 0.5678, 0.0236, 0.7332], ["Hf", 0.6164, 0.5905, 0.5535], ["Al", 0.6709, 0.416, 0.6191], ["O", 0.4323, 0.9506, 0.7039], ["O", 0.0539, 0.3115, 0.7897], ["O", 0.5044, 0.0123, 0.793], ["O", 0.759, 0.1509, 0.8929], ["O", 0.7556, 0.4636, 0.6634], ["O", 0.9026, 0.914, 0.8788], ["Hf", 0.9937, 0.4529, 0.9278], ["Hf", 0.5951, 0.1993, 0.6578], ["O", 0.8404, 0.4747, 0.8985], ["O", 0.3818, 0.8265, 0.8104], ["Al", 0.1187, 0.9649, 0.7497], ["O", 0.5308, 0.4933, 0.5157], ["O", 0.9695, 0.2137, 0.6415], ["Hf", 0.5413, 0.8495, 0.8091], ["O", 0.9416, 0.3726, 0.568], ["O", 0.5588, 0.9834, 0.9127], ["O", 0.6965, 0.374, 0.7458], ["O", 0.1193, 0.9118, 0.885], ["O", 0.1491, 0.0818, 0.8427], ["O", 0.4038, 0.648, 0.8762], ["O", 0.401, 0.9381, 0.5411], ["O", 0.7392, 0.8456, 0.9235], ["O", 0.3677, 0.0502, 0.8561], ["O", 0.6568, 0.2688, 0.6035], ["Al", 0.6488, 0.0616, 0.8822], ["Hf", 0.7836, 0.8121, 0.8522], ["O", 0.0957, 0.002, 0.5139], ["O", 0.8933, 0.9696, 0.968], ["O", 0.2131, 0.6961, 0.7616], ["Al", 0.65, 0.1856, 0.5577], ["O", 0.4905, 0.7732, 0.9397], ["O", 0.6977, 0.59, 0.9571], ["O", 0.1557, 0.612, 0.6244], ["O", 0.4362, 0.168, 0.6306], ["O", 0.7148, 0.5994, 0.7331], ["O", 0.8429, 0.409, 0.49], ["O", 0.1346, 0.2275, 0.4965], ["Al", 0.9126, 0.7667, 0.598], ["O", 0.177, 0.7573, 0.841], ["O", 0.7331, 0.3067, 0.8307], ["Hf", 0.5555, 0.8991, 0.5615], ["O", 0.2382, 0.7153, 0.9326], ["Al", 0.4801, 0.3531, 0.5206], ["O", 0.1716, 0.9105, 0.5874], ["O", 0.2531, 0.7864, 0.6699], ["Hf", 0.9164, 0.5699, 0.8525], ["Al", 0.6572, 0.4647, 0.705], ["O", 0.1569, 0.4676, 0.7578], ["O", 0.8029, 0.5281, 0.8053], ["O", 0.0957, 0.2964, 0.7057], ["O", 0.7407, 0.7603, 0.7973], ["O", 0.2169, 0.3155, 0.8535], ["O", 0.5317, 0.5448, 0.7071], ["Al", 0.3181, 0.8013, 0.7618], ["O", 0.4286, 0.3359, 0.881], ["Hf", 0.3939, 0.0282, 0.9178], ["O", 0.7521, 0.6376, 0.5213], ["O", 0.4011, 0.6617, 0.6381], ["O", 0.7353, 0.2238, 0.6854], ["O", 0.0542, 0.5778, 0.8139], ["Al", 0.2613, 0.6488, 0.6538], ["O", 0.8053, 0.8592, 0.6955], ["O", 0.0566, 0.0969, 0.7462], ["O", 0.9521, 0.8635, 0.5611], ["Al", 0.3519, 0.3367, 0.834], ["Hf", 0.5734, 0.6964, 0.7318], ["Hf", 0.1413, 0.1986, 0.8885], ["Hf", 0.0926, 0.1525, 0.6841], ["Al", 0.4563, 0.121, 0.8228], ["O", 0.5289, 0.6728, 0.7943], ["O", 0.8696, 0.9255, 0.4893], ["O", 0.2946, 0.5552, 0.6933], ["Al", 0.7495, 0.2391, 0.7363], ["O", 0.3363, 0.3784, 0.9629], ["Al", 0.9268, 0.0859, 0.6207], ["Hf", 0.3087, 0.265, 0.6049], ["O", 0.0552, 0.9144, 0.8032], ["O", 0.9122, 0.1821, 0.9652], ["O", 0.9325, 0.1019, 0.8252], ["O", 0.5961, 0.0588, 0.5689], ["O", 0.6793, 0.1308, 0.765], ["O", 0.0187, 0.4185, 0.8646], ["Al", 0.8785, 0.8707, 0.9302], ["O", 0.395, 0.3125, 0.5586], ["O", 0.6, 0.5144, 0.8783], ["Al", 0.0163, 0.9984, 0.8562], ["Hf", 0.1138, 0.1517, 0.5466], ["O", 0.3635, 0.9496, 0.9724], ["Al", 0.0892, 0.8771, 0.5431], ["O", 0.9228, 0.4399, 0.7278], ["O", 0.3999, 0.2366, 0.8031], ["O", 0.33, 0.4753, 0.8185], ["O", 0.1389, 0.2784, 0.59], ["O", 0.8757, 0.3867, 0.9694], ["O", 0.9883, 0.7829, 0.9431], ["Hf", 0.1114, 0.7483, 0.8987], ["Hf", 0.7765, 0.2487, 0.9421], ["O", 0.0819, 0.313, 0.9336], ["Hf", 0.5955, 0.3397, 0.869], ["O", 0.3975, 0.3607, 0.4756], ["O", 0.3356, 0.9565, 0.6316], ["Hf", 0.8818, 0.505, 0.5433], ["O", 0.5666, 0.4264, 0.813], ["O", 0.5577, 0.5139, 0.6082], ["Hf", 0.4484, 0.502, 0.6544], ["Al", 0.9908, 0.0685, 0.9534], ["O", 0.6064, 0.8053, 0.863], ["Al", 0.0115, 0.328, 0.6104], ["O", 0.6866, 0.1593, 0.9806], ["O", 0.7781, 0.7862, 0.6128], ["O", 0.7108, 0.9909, 0.8402], ["O", 0.8062, 0.0088, 0.6118], ["Hf", 0.7713, 0.1451, 0.8185], ["Al", 0.3656, 0.7474, 0.9101], ["Al", 0.7065, 0.42, 0.7965], ["O", 0.9941, 0.4433, 0.6423], ["O", 0.5722, 0.1629, 0.8546], ["O", 0.0251, 0.6041, 0.8992], ["O", 0.8616, 0.2176, 0.7684], ["O", 0.4114, 0.7469, 0.7253], ["Al", 0.371, 0.2814, 0.9279], ["O", 0.2353, 0.1815, 0.6569], ["O", 0.1072, 0.0986, 0.983], ["Hf", 0.4307, 0.8201, 0.6634], ["O", 0.5738, 0.3725, 0.667], ["Hf", 0.3584, 0.0815, 0.6751], ["Hf", 0.9354, 0.7713, 0.6979], ["O", 0.1557, 0.7755, 0.5171], ["O", 0.6004, 0.2722, 0.5181], ["O", 0.4846, 0.1555, 0.708]]}, "structure_after_r2scan": {"lattice_angstrom": [[12.219, 0.0, 0.0], [0.0, 12.219, 0.0], [0.0, 0.0, 32.74]], "sites_fractional": [["In", 0.0032, 0.9861, 0.4592], ["In", 0.2542, 0.2689, 0.4599], ["In", 0.9672, 0.4823, 0.4552], ["In", 0.2191, 0.732, 0.4655], ["In", 0.4713, 0.9958, 0.484], ["In", 0.76, 0.2555, 0.4818], ["In", 0.4916, 0.4858, 0.452], ["In", 0.7712, 0.7611, 0.4889], ["As", 0.1207, 0.3811, 0.4146], ["As", 0.376, 0.1168, 0.4248], ["As", 0.1256, 0.8653, 0.4133], ["As", 0.3676, 0.6339, 0.4207], ["As", 0.6404, 0.3644, 0.4185], ["As", 0.874, 0.1328, 0.4251], ["As", 0.6204, 0.8728, 0.4359], ["As", 0.856, 0.6402, 0.4206], ["In", 0.9958, 0.246, 0.3732], ["In", 0.2537, 0.0006, 0.3732], ["In", 0.99, 0.7411, 0.3717], ["In", 0.2502, 0.5034, 0.3715], ["In", 0.5026, 0.2477, 0.3752], ["In", 0.7453, 0.999, 0.38], ["In", 0.5081, 0.7621, 0.3769], ["In", 0.7498, 0.5022, 0.3731], ["As", 0.125, 0.125, 0.3266], ["As", 0.375, 0.375, 0.3266], ["As", 0.125, 0.625, 0.3266], ["As", 0.375, 0.875, 0.3266], ["As", 0.625, 0.125, 0.3266], ["As", 0.875, 0.375, 0.3266], ["As", 0.625, 0.625, 0.3266], ["As", 0.875, 0.875, 0.3266], ["In", 0.0, 0.0, 0.2799], ["In", 0.25, 0.25, 0.2799], ["In", 0.0, 0.5, 0.2799], ["In", 0.25, 0.75, 0.2799], ["In", 0.5, 0.0, 0.2799], ["In", 0.75, 0.25, 0.2799], ["In", 0.5, 0.5, 0.2799], ["In", 0.75, 0.75, 0.2799], ["As", 0.125, 0.375, 0.2333], ["As", 0.375, 0.125, 0.2333], ["As", 0.125, 0.875, 0.2333], ["As", 0.375, 0.625, 0.2333], ["As", 0.625, 0.375, 0.2333], ["As", 0.875, 0.125, 0.2333], ["As", 0.625, 0.875, 0.2333], ["As", 0.875, 0.625, 0.2333], ["In", 0.0, 0.25, 0.1866], ["In", 0.25, 0.0, 0.1866], ["In", 0.0, 0.75, 0.1866], ["In", 0.25, 0.5, 0.1866], ["In", 0.5, 0.25, 0.1866], ["In", 0.75, 0.0, 0.1866], ["In", 0.5, 0.75, 0.1866], ["In", 0.75, 0.5, 0.1866], ["As", 0.125, 0.125, 0.14], ["As", 0.375, 0.375, 0.14], ["As", 0.125, 0.625, 0.14], ["As", 0.375, 0.875, 0.14], ["As", 0.625, 0.125, 0.14], ["As", 0.875, 0.375, 0.14], ["As", 0.625, 0.625, 0.14], ["As", 0.875, 0.875, 0.14], ["In", 0.0062, 0.9899, 0.0936], ["In", 0.255, 0.2474, 0.0944], ["In", 0.0036, 0.4959, 0.0932], ["In", 0.2523, 0.7442, 0.0918], ["In", 0.5044, 0.9976, 0.0931], ["In", 0.7482, 0.2512, 0.094], ["In", 0.497, 0.5036, 0.089], ["In", 0.7488, 0.7506, 0.0912], ["As", 0.1414, 0.3783, 0.0477], ["As", 0.3811, 0.126, 0.0472], ["As", 0.1178, 0.8514, 0.0434], ["As", 0.3695, 0.63, 0.0367], ["As", 0.6216, 0.3676, 0.0431], ["As", 0.8996, 0.1421, 0.0554], ["As", 0.6292, 0.8825, 0.0405], ["As", 0.8752, 0.6164, 0.0466], ["In", 0.0327, 0.2536, 0.9978], ["In", 0.2376, 0.0035, 0.0089], ["In", 0.0235, 0.6889, 0.9953], ["In", 0.2482, 0.4874, 0.9883], ["In", 0.5269, 0.2171, 0.9955], ["In", 0.7784, 0.0219, 0.0091], ["In", 0.4557, 0.8061, 0.9975], ["In", 0.7612, 0.4839, 0.9992], ["Al", 0.6015, 0.8307, 0.9129], ["O", 0.0057, 0.5467, 0.5091], ["O", 0.6443, 0.0124, 0.6747], ["Hf", 0.1522, 0.8737, 0.6491], ["O", 0.9505, 0.7257, 0.8378], ["O", 0.2772, 0.1646, 0.9112], ["O", 0.2513, 0.8988, 0.7703], ["O", 0.3511, 0.3686, 0.6365], ["O", 0.6568, 0.334, 0.9227], ["O", 0.5987, 0.7569, 0.6766], ["O", 0.9387, 0.6758, 0.7547], ["O", 0.7679, 0.1227, 0.5294], ["Hf", 0.2454, 0.9119, 0.8368], ["O", 0.268, 0.0868, 0.5653], ["O", 0.0269, 0.0852, 0.9009], ["O", 0.7398, 0.4502, 0.5749], ["O", 0.2034, 0.9858, 0.6962], ["O", 0.4656, 0.1768, 0.9381], ["Hf", 0.0732, 0.7258, 0.7921], ["O", 0.5517, 0.8666, 0.6174], ["Al", 0.8996, 0.4559, 0.6781], ["Al", 0.8098, 0.6303, 0.7714], ["O", 0.0286, 0.9915, 0.6499], ["O", 0.9527, 0.6024, 0.5889], ["O", 0.344, 0.87, 0.8894], ["O", 0.0697, 0.8247, 0.7238], ["Al", 0.2766, 0.5278, 0.7543], ["O", 0.787, 0.6567, 0.8775], ["O", 0.0811, 0.5325, 0.9732], ["Hf", 0.7132, 0.8675, 0.6491], ["Al", 0.3052, 0.9523, 0.576], ["Hf", 0.1095, 0.4081, 0.8189], ["O", 0.7103, 0.8702, 0.5386], ["O", 0.9431, 0.5947, 0.6735], ["Al", 0.0333, 0.5599, 0.6309], ["Al", 0.996, 0.1494, 0.7816], ["O", 0.9704, 0.0756, 0.5681], ["O", 0.5478, 0.7072, 0.5483], ["Hf", 0.4939, 0.5565, 0.833], ["Al", 0.7209, 0.5506, 0.9066], ["O", 0.0187, 0.773, 0.6403], ["Al", 0.0611, 0.3587, 0.7363], ["Hf", 0.8379, 0.9749, 0.5454], ["O", 0.6066, 0.8488, 0.7505], ["Hf", 0.5718, 0.0066, 0.7314], ["Hf", 0.6222, 0.5646, 0.5545], ["Al", 0.6734, 0.3912, 0.6184], ["O", 0.4392, 0.9304, 0.7013], ["O", 0.0498, 0.2836, 0.7859], ["O", 0.5048, 0.0002, 0.7902], ["O", 0.7577, 0.1371, 0.8915], ["O", 0.7623, 0.4416, 0.6616], ["O", 0.9066, 0.9056, 0.8783], ["Hf", 0.9952, 0.4391, 0.928], ["Hf", 0.5978, 0.1791, 0.6571], ["O", 0.8447, 0.4713, 0.8993], ["O", 0.3914, 0.8093, 0.8094], ["Al", 0.1266, 0.9419, 0.7482], ["O", 0.5353, 0.4748, 0.5156], ["O", 0.9778, 0.1901, 0.6403], ["Hf", 0.5485, 0.8406, 0.8076], ["O", 0.9486, 0.3475, 0.5662], ["O", 0.5568, 0.9741, 0.9097], ["O", 0.7065, 0.356, 0.744], ["O", 0.1249, 0.8996, 0.8829], ["O", 0.1492, 0.0767, 0.8397], ["O", 0.41, 0.6326, 0.8732], ["O", 0.3964, 0.9035, 0.537], ["O", 0.7402, 0.8408, 0.9234], ["O", 0.368, 0.0385, 0.852], ["O", 0.6497, 0.2402, 0.6001], ["Al", 0.647, 0.0511, 0.8793], ["Hf", 0.7907, 0.8039, 0.8503], ["O", 0.0984, 0.9784, 0.5134], ["O", 0.9017, 0.9582, 0.9673], ["O", 0.2296, 0.6652, 0.7644], ["Al", 0.6393, 0.1626, 0.5526], ["O", 0.4921, 0.7632, 0.9373], ["O", 0.6985, 0.5823, 0.9567], ["O", 0.1677, 0.5834, 0.635], ["O", 0.4425, 0.1401, 0.6273], ["O", 0.7266, 0.583, 0.7316], ["O", 0.8453, 0.3973, 0.4898], ["O", 0.1337, 0.2032, 0.4946], ["Al", 0.9211, 0.7417, 0.5985], ["O", 0.1849, 0.7406, 0.84], ["O", 0.7409, 0.2912, 0.8287], ["Hf", 0.5548, 0.8651, 0.5588], ["O", 0.242, 0.7018, 0.9296], ["Al", 0.4814, 0.3367, 0.5182], ["O", 0.1747, 0.8877, 0.5862], ["O", 0.2604, 0.7665, 0.6733], ["Hf", 0.918, 0.5642, 0.853], ["Al", 0.6681, 0.4481, 0.7039], ["O", 0.1632, 0.4417, 0.7591], ["O", 0.8103, 0.5133, 0.805], ["O", 0.1172, 0.2705, 0.7031], ["O", 0.7551, 0.7473, 0.7959], ["O", 0.2257, 0.3217, 0.8479], ["O", 0.5451, 0.5268, 0.7065], ["Al", 0.3267, 0.7755, 0.7616], ["O", 0.4318, 0.3367, 0.8735], ["Hf", 0.3926, 0.0212, 0.9137], ["O", 0.7601, 0.6188, 0.5247], ["O", 0.4044, 0.637, 0.6426], ["O", 0.7416, 0.204, 0.6823], ["O", 0.053, 0.5602, 0.8134], ["Al", 0.2701, 0.623, 0.6658], ["O", 0.8141, 0.8387, 0.6955], ["O", 0.0599, 0.0712, 0.7436], ["O", 0.9554, 0.8388, 0.5608], ["Al", 0.3583, 0.3374, 0.8244], ["Hf", 0.5847, 0.6806, 0.7302], ["Hf", 0.1392, 0.1977, 0.8832], ["Hf", 0.0994, 0.1269, 0.6824], ["Al", 0.4561, 0.1113, 0.819], ["O", 0.5463, 0.6638, 0.7928], ["O", 0.8729, 0.908, 0.4889], ["O", 0.317, 0.5264, 0.7028], ["Al", 0.755, 0.2203, 0.7332], ["O", 0.3373, 0.3759, 0.9566], ["Al", 0.9319, 0.0631, 0.6202], ["Hf", 0.3155, 0.2415, 0.603], ["O", 0.0683, 0.8984, 0.803], ["O", 0.9131, 0.1707, 0.9628], ["O", 0.9332, 0.0813, 0.8239], ["O", 0.5622, 0.0409, 0.5473], ["O", 0.6779, 0.1181, 0.7624], ["O", 0.0097, 0.3826, 0.8651], ["Al", 0.8805, 0.8608, 0.9293], ["O", 0.398, 0.2867, 0.5551], ["O", 0.6107, 0.5048, 0.8759], ["Al", 0.0226, 0.9867, 0.8555], ["Hf", 0.1191, 0.1295, 0.5454], ["O", 0.364, 0.946, 0.9693], ["Al", 0.0911, 0.8553, 0.5427], ["O", 0.9334, 0.4066, 0.725], ["O", 0.4006, 0.226, 0.7982], ["O", 0.3566, 0.4742, 0.8009], ["O", 0.146, 0.2567, 0.5876], ["O", 0.8768, 0.3745, 0.9693], ["O", 0.9868, 0.7659, 0.9399], ["Hf", 0.1136, 0.7343, 0.8958], ["Hf", 0.7757, 0.2345, 0.9406], ["O", 0.0868, 0.3026, 0.9344], ["Hf", 0.6012, 0.3287, 0.8663], ["O", 0.3968, 0.3538, 0.4743], ["O", 0.3401, 0.9289, 0.629], ["Hf", 0.8904, 0.4845, 0.5448], ["O", 0.5784, 0.4148, 0.8108], ["O", 0.5632, 0.4938, 0.6089], ["Hf", 0.4531, 0.4778, 0.6566], ["Al", 0.9967, 0.0598, 0.9518], ["O", 0.6121, 0.7929, 0.8616], ["Al", 0.0186, 0.3048, 0.6088], ["O", 0.6853, 0.149, 0.9794], ["O", 0.7883, 0.7596, 0.6149], ["O", 0.709, 0.9767, 0.8376], ["O", 0.8084, 0.9892, 0.6105], ["Hf", 0.7732, 0.129, 0.8155], ["Al", 0.3692, 0.7342, 0.9064], ["Al", 0.7175, 0.4039, 0.7945], ["O", 0.0006, 0.4193, 0.6408], ["O", 0.5719, 0.1526, 0.8513], ["O", 0.0388, 0.5811, 0.8963], ["O", 0.8644, 0.1883, 0.7652], ["O", 0.4236, 0.7288, 0.7249], ["Al", 0.3715, 0.2797, 0.9207], ["O", 0.2385, 0.15, 0.6514], ["O", 0.1093, 0.0911, 0.9832], ["Hf", 0.4365, 0.7985, 0.6624], ["O", 0.5807, 0.3508, 0.6662], ["Hf", 0.3636, 0.0577, 0.6722], ["Hf", 0.9424, 0.7473, 0.6979], ["O", 0.1591, 0.7494, 0.5196], ["O", 0.6011, 0.2552, 0.5133], ["O", 0.4865, 0.1369, 0.7051]]}, "definitions": "The barrier for holes is the channel's valence edge less the insulator's, and that for electrons is the insulator's conduction edge less the channel's. By our own rule, the glass's valence edge passes over one filled level for every 20 anions, which in oxides usually puts it 0.2 to 0.7 eV under the highest, and with nitrogen can put it further. Its conduction edge passes over up to as many empty levels that are spread over fewer than ten atoms.", "run_times": ["r²SCAN and HSE06 on the channel's crystal in our DFT code (8 atoms): 52 s on 16 vCPUs (AMD EPYC).", "melt, quench and vibrations of the glass with PET-MAD, 6 runs (110 atoms): 1,183 to 3,055 s each on 4 vCPUs (AMD EPYC, Intel Xeon).", "r²SCAN relaxation of the glass in our DFT code, 6 runs (110 atoms): 103 to 421 s each on 16 vCPUs (AMD EPYC, Intel Xeon).", "levels of the glass in our DFT code, once with HSE06 and twice with dielectric-dependent PBE0, 6 runs (110 atoms): 289 to 497 s each on 16 vCPUs (AMD EPYC).", "melt and quench of the insulator on the channel with PET-MAD, 10 runs (265 atoms): 637 to 1,677 s each on 16 vCPUs (AMD EPYC, Intel Xeon).", "r²SCAN relaxation of the stack in our DFT code, 10 runs (265 atoms): 443 to 1,024 s each on 16 vCPUs (AMD EPYC, Intel Xeon)."]}